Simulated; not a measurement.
{"formula": "Li2ZnCl4", "space_group": "Fd-3m", "property": "spin–orbit splittings at the band edges", "method": {"name": "r²SCAN with spin–orbit coupling", "program": "dft", "known_error": "In our tests on 11 semiconductors with no atom heavier than tellurium, r²SCAN's split-off energies were typically 5% under the measured ones (in Carrier and Wei, arXiv:cond-mat/0403409), while its gaps are usually too narrow, and its spin splittings have had only one test against measurement (Sakano et al., arXiv:1205.3005)."}, "notes": ["The bands, and so the gap, were made self-consistent with spin–orbit coupling, with no atom moved.", "The crystal has an inversion, which with time reversal keeps every level twofold, so no band's spins are split.", "The remaining notes are on the crystal's structure and ground state.", "The gap of a halide in r²SCAN is typically 25 to 35% too narrow, by our tests."], "values": {"r²SCAN_gap_without_the_coupling_eV": 4.95, "r²SCAN_gap_with_the_coupling_eV": 4.92, "valence_top_at": "Γ", "conduction_bottom_at": "Γ", "valence_spin_splitting_meV": 0, "valence_spin_splitting_coefficient_α_eV_Å": 0, "conduction_spin_splitting_meV": 0, "conduction_spin_splitting_coefficient_α_eV_Å": 0}, "structure": {"origin_choice": 2, "cell": {"a": 10.318}, "sites": [["Li", "16c", 0, 0, 0], ["Zn", "8b", 0.375, 0.375, 0.375], ["Cl", "32e", 0.247, 0.247, 0.247]], "relaxed_in": "r²SCAN", "starting_structure": "a measured one from the Crystallography Open Database"}, "ground_state": {"method": "r²SCAN", "program": "dft", "energy_above_hull_meV_per_atom": 0, "magnetic_order": "none"}, "notes_on_the_results": {"notes": ["Without the coupling, the valence edge at Γ is a threefold level. With it, the second pair of levels there lies under 1 meV lower than the first, and the third 113 meV lower. The closest fit to one threefold level has a split-off energy of 113 meV. That doesn't count as a value, since without the coupling another level lies only 214 meV beyond it, and may be among those pairs.", "Without the coupling, the conduction edge isn't a threefold level that lies clear of the other bands, so it gets no split-off energy."]}, "run_times": {"this_property": ["r²SCAN+SOC single point with band energies (14 atoms, 4×4×4 k-mesh, with a search for the band edges over many further k-points): 6 s on 16 vCPUs (AMD EPYC)."]}}